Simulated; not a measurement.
{"formula": "Sc2Au8Al", "space_group": "Immm", "property": "relaxed structure and formation energy", "method": {"name": "r²SCAN", "program": "our DFT code", "known_error": "On alloys and other crystals with few anions or none in our tests, it missed measured formation enthalpies by 0.05 eV per atom and volumes by 1.5% on average. Its competing phases and elements may have used any of our builds. Put on one zero, their energies agreed within 0.13 meV per atom in nine of ten, but about one magnetic run in fifty ended in another state."}, "notes": ["A learned potential took the relaxation's first steps, and DFT finished it. No distortion of lower symmetry was looked for, except any that an order of spins or orbitals brings, so the crystal may be unstable against one.", "The values with spin–orbit coupling rest on a further run, with no atom moved. All the others leave it out. In our tests on six compounds, our DFT code and VASP differed by 0.01 eV per atom on average in the coupling's effect on the formation energy.", "The hull is built from a list of measured and predicted phases of these elements, in the same method. Most of those were relaxed by a learned potential and then loosely by DFT, which in a few left the potential's cell as it was.", "In our tests the cohesive energies of 22 transition metals missed by 0.4 eV per atom on average, and a compound carries its elements' errors in proportion.", "The states at the Fermi level are averaged over about 0.1 eV.", "A label such as Au1 counts that element's sites, in the structure's order.", "The formation energy is relative to hcp Sc (ferromagnetic in r²SCAN, unlike the real metal; the moments lower that metal by about 40 meV per Sc atom), fcc Au and fcc Al.", "Our list of phases has no other structure of this formula, so none was compared."], "values": {"formation_energy_eV_per_atom": -0.548, "energy_above_hull_meV_per_atom": 46, "cohesive_energy_eV_per_atom": 4.1, "band_gap_eV": 0.0, "states_at_fermi_level_per_eV_per_atom": 0.28, "unenhanced_sommerfeld_coefficient_mJ_per_K2_per_mol_of_atoms": 0.66, "density_g_per_cm3": 14.19, "volume_Å3_per_atom": 18.0, "magnetic_order": "none", "formation_energy_with_spin_orbit_eV_per_atom": -0.564, "band_gap_with_spin_orbit_eV": 0.0, "states_at_fermi_level_with_spin_orbit_per_eV_per_atom": 0.28, "dimensions_of_bonding": 3, "is_polar": false, "nearest_neighbours_Å": {"Au–Al": 2.5, "Au–Au": 2.82, "Sc–Au": 2.86}, "neighbours": {"Sc": "12 Au at 2.86 to 3.26 Å [anticuboctahedron]", "Au1": "7 Au (2 at 2.88 and 5 at 2.91 Å), 2 Al at 2.96 Å and 2 Sc at 2.97 Å", "Au2": "4 Sc (2 at 2.87 and 2 at 3.26 Å), 8 Au (2 at 2.88, 2 at 2.89 and 4 at 3.04 Å) and 2 Al at 3.27 Å", "Au3": "1 Al at 2.50 Å, 6 Au at 2.82 to 3.04 Å and 3 Sc (1 at 2.86 and 2 at 2.88 Å)", "Al": "12 Au (4 at 2.50, 4 at 2.96 and 4 at 3.27 Å) [distorted cuboctahedron]"}, "shortest_distances_of_other_pairs_Å": {"Sc–Al": 3.9}, "lowest_mixture_of_other_formulas": [{"formula": "ScAu4", "space_group": "I4/m", "share_of_atoms": 0.511, "formation_energy_eV_per_atom": -0.582, "structure_is_from": "the Materials Project"}, {"formula": "Au7Al4", "space_group": "P2_1/m", "share_of_atoms": 0.25, "formation_energy_eV_per_atom": -0.349, "structure_is_from": "our own calculations"}, {"formula": "ScAu2", "space_group": "I4/mmm", "share_of_atoms": 0.239, "formation_energy_eV_per_atom": -0.874, "structure_is_from": "the Materials Project"}], "energy_above_that_mixture_meV_per_atom": 46}, "structure": {"cell": {"a": 4.715, "b": 6.479, "c": 12.965}, "sites": [["Sc", "4i", 0, 0, 0.1994], ["Au", "4g", 0, 0.2245, 0], ["Au", "4j", 0.5, 0, 0.3257], ["Au", "8l", 0, 0.2826, 0.3685], ["Al", "2c", 0.5, 0.5, 0]], "relaxed_in": "r²SCAN", "before_relaxation": {"source": "a calculated one from the Alexandria database", "space_group": "Immm", "cell": {"a": 4.757, "b": 6.537, "c": 13.09}, "sites": [["Sc", "4i", 0, 0, 0.1986], ["Au", "4g", 0, 0.2242, 0], ["Au", "4j", 0.5, 0, 0.3258], ["Au", "8l", 0, 0.2822, 0.3682], ["Al", "2c", 0.5, 0.5, 0]]}}, "notes_on_the_results": {"notes": ["No lower state came from starting with parallel or opposed spins."]}, "run_times": {"relaxation_and_ground_state": ["The learned potential PET-MAD, first guess at the structure, which DFT may not use (11 atoms): 9 s on 4 vCPUs (Intel Xeon).", "Our DFT code, r²SCAN single point, 9 runs (11 atoms): from 12 s (160 k-points, light settings) to 40 s (160 k-points, spin-polarised, light settings) on 4 vCPUs (Intel Xeon), summing to 3.5 min.", "Our DFT code, r²SCAN single point, 4 runs (22 atoms, spin-polarised, light settings): from 14 s (96 k-points) to 25 s (80 k-points) on 16 vCPUs, summing to 80 s.", "Our DFT code, r²SCAN relaxation (11 atoms, 192 k-points, 5 steps): 9 s on 16 vCPUs (Intel Xeon).", "Our DFT code, r²SCAN single point with band energies (11 atoms, 240 k-points, bands at 171 k-points): 16 s on 16 vCPUs (Intel Xeon).", "Our DFT code, r²SCAN single point with density of states (11 atoms, 135 k-points, 1,080-point k-mesh for the density of states): 14 s on 16 vCPUs (Intel Xeon).", "Our DFT code, r²SCAN+SOC single point with density of states (11 atoms, 135 k-points, 1,080-point k-mesh for the density of states): 55 s on 16 vCPUs (Intel Xeon).", "Together these used 61 vCPU-minutes."]}}